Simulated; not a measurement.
{"formula": "TaCo4Al5", "space_group": "P4/mmm", "property": "magnetic ground state among collinear orders", "method": {"name": "r²SCAN", "program": "dft", "known_error": "On metals of V to Ni other than oxides and halides in our tests, it told rightly whether a magnet has a net moment or is an antiferromagnet in 82 of 96, made strong magnets' net moments 14% too large on average, and gave moments to 13 of 22 that have no magnetic order. Its competing phases and elements may have used any of our builds. Put on one zero, their energies agreed within 0.13 meV per atom in nine of ten, but about one magnetic run in fifty ended in another state."}, "notes": ["The moments are spins alone, and a site's is that within a sphere whose radius is about 0.4 of its atom's shortest bond.", "A label such as Co1 counts that element's sites, in the structure's order.", "The values with spin–orbit coupling rest on a further run, with no atom moved and the spins started along c. All the others leave it out.", "r²SCAN puts the magnetic metals Cr, Fe and Co too low in energy beside many of their compounds, so one that has been made can seem unstable, most of all where that element is among its competing phases.", "Plain r²SCAN's moments in the antiferromagnetic metals that we tested were about right where the measured ones are large, but 1 to 2 μB too high where those are about 2 μB or less. Plain r²SCAN also gives moments, small or large, to many metals that have no magnetic order."], "caution": "Some of these results are doubtful; see the notes after them.", "structure": {"cell": {"a": 2.838, "c": 15.374}, "sites": [["Ta", "1a", 0, 0, 0], ["Co", "2g", 0, 0, 0.2228], ["Co", "2g", 0, 0, 0.4079], ["Al", "1d", 0.5, 0.5, 0.5], ["Al", "2h", 0.5, 0.5, 0.1325], ["Al", "2h", 0.5, 0.5, 0.3158]], "relaxed_in": "r²SCAN", "starting_structure": "a calculated one from the Alexandria database"}, "values": {"magnetic_order": "antiferromagnetic", "kind_of_order_is_decided_in_this_method": true, "net_moment_μB_per_formula_unit": 0.0, "site_moments_μB": {"Co1": [0.65, -0.65], "Co2": [0.56, -0.56]}, "with_spin_orbit": {"sizes_of_spin_moments_μB": {"Co": 0.6}}, "without_it_on_the_same_k_points": {"sizes_of_spin_moments_μB": {"Co": 0.6}}, "list_of_orders": [{"order": "the ground state's order (spins opposed in none of the Co2–Co2 pairs at 2.81 Å, none of the Co1–Co2 pairs at 2.82 Å, half of the Co1–Co1 pairs at 2.85 Å, half of the Co2–Co2 pairs at 2.85 Å and all of the Co1–Co1 pairs at 6.82 Å)", "energy_meV_per_magnetic_atom": -8.6}, {"order": "spins opposed in all of the Co2–Co2 pairs at 2.81 Å, all of the Co1–Co2 pairs at 2.82 Å, none of the Co1–Co1 pairs at 2.85 Å, none of the Co2–Co2 pairs at 2.85 Å and all of the Co1–Co1 pairs at 6.82 Å", "energy_meV_per_magnetic_atom": -7.9}, {"order": "spins opposed in none of the Co2–Co2 pairs at 2.81 Å, none of the Co1–Co2 pairs at 2.82 Å, half of the Co1–Co1 pairs at 2.85 Å, half of the Co2–Co2 pairs at 2.85 Å and none of the Co1–Co1 pairs at 6.82 Å", "energy_meV_per_magnetic_atom": -6.4}, {"order": "spins opposed in none of the Co2–Co2 pairs at 2.81 Å, all of the Co1–Co2 pairs at 2.82 Å, none of the Co1–Co1 pairs at 2.85 Å, none of the Co2–Co2 pairs at 2.85 Å and none of the Co1–Co1 pairs at 6.82 Å (0.3 to 0.6 μB on Co)", "energy_meV_per_magnetic_atom": 0}]}, "ground_state": {"method": "r²SCAN", "program": "dft", "energy_above_hull_meV_per_atom": 21}, "notes_on_the_results": {"notes": ["By their coarse meshes of k-points, the list's energies can be several meV off.", "Spins are opposed in 2/5 of the Co2–Co2 pairs at 2.84 Å and in half of the Co1–Co1 pairs at 2.84 Å.", "This is the lowest state found from 26 collinear starts. The list's distances and energies, per Co, are from rougher runs with fewer k-points, on the structure relaxed from parallel spins. With the two compared states relaxed and with the full k-points, this state lies 13.9 meV per Co below the state that parallel spins led to. Some spins of a parallel start turned over by themselves, so there is no relaxed parallel state to compare with. The list leaves out further states, from −6.1 up.", "In its magnetic order, a distortion strains the crystal by up to 0.7%, which is averaged out in the structure that is given."]}}